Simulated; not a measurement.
{"formula": "La(CN2)Cl", "space_group": "P2_1/m", "property": "point defect", "of": {"defect": "N vacancy", "site": ["N", "2e", 0.5676, 0.25, 0.841]}, "method": {"name": "DD-RSH-CAM supercell at one k-point, with the atoms held where r²SCAN left them after a search in PBEsol, and corrected for its size", "program": "VASP 6.6.1, with our DFT code for the band gap and the permittivities, and pydefect 0.10.1 for the correction", "known_error": "Seven anion vacancies' levels were 0.2 eV from measured ones on average."}, "notes": ["The remaining notes are on the crystal's structure and ground state.", "The gap in r²SCAN is typically 20 to 30% too narrow, by our tests."], "caution": "Some of these results are doubtful; see the notes after them.", "values": {"host_band_gap_eV": 5.56, "stable_charges": null, "transition_levels": [{"charges": "+1/-3", "above_valence_band_eV": null, "below_conduction_band_eV": null}]}, "structure": {"cell": {"a": 5.338, "b": 4.035, "c": 7.589, "beta": 100.43}, "sites": [["La", "2e", 0.1781, 0.25, 0.236], ["C", "2e", 0.3466, 0.25, 0.8588], ["N", "2e", 0.1225, 0.25, 0.881], ["N", "2e", 0.5676, 0.25, 0.841], ["Cl", "2e", 0.7445, 0.25, 0.4567]], "relaxed_in": "r²SCAN", "starting_structure": "a measured one from the Crystallography Open Database"}, "ground_state": {"method": "r²SCAN", "program": "our DFT code", "energy_above_hull_meV_per_atom": 0, "magnetic_order": "none"}, "notes_on_the_results": {"notes": ["Charges from +3 to −3 were calculated, in a supercell of 60 atoms whose images lie 9.7 Å apart. There, at one mean-value k-point, away from Γ, VASP relaxed 14 defect structures with PBEsol, and then, with r²SCAN, the best at each charge that the defect held. A relaxation stops, often at its first step in the second functional, once it is predicted to gain under 4 meV more in the first or 8 meV in the second, and that gain is counted. One that runs out of steps may have up to 50 meV left. The size correction (after Kumagai and Oba) uses a static permittivity of 11.7 to 17.7 by axis. Of two sites it is on the one that is lowest at a charge of +3, by 0.06 eV in PBEsol. Its other charges were started only there, and on another site its levels may differ.", "VASP then ran DD-RSH-CAM on five of the defect's structures and on the perfect cell, with the atoms held. Those are the states that were stable in r²SCAN or might become so, and the hybrid hasn't tested any other charge. The valence-band top is the perfect cell's highest level, moved by r²SCAN's step from its k-point to the true top, and the gap of 5.6 eV is DD-RSH-CAM's by our DFT code. DD-RSH-CAM's share of exact exchange falls from 100% at short range to 23% at long range, which is the inverse of the crystal's electronic permittivity, and is half way between at 0.4 Å.", "The study in r²SCAN has these doubts. The closed shell at a charge of −1 came out unstable beside a stable open one, from whose structure it wasn't started. So a lower form or spin of it may have been missed, and its energy and levels aren't settled. The hybrid ran only on its structures, so a level beside a charge of −1 isn't settled here either.", "As the Fermi level rises through the gap, the defect's charge seems to go from +1 to −3. (+1/−3) isn't settled, and came out 4.46 eV above the valence-band top and 1.10 eV below the conduction-band bottom. It takes more than one electron at once (negative U), and there the charge 0 lies 0.04 eV higher, −1 lies 0.20 eV higher and −2 lies 0.38 eV higher.", "Counting from the valence-band top, the study from r²SCAN's energies, in HSE06's gap of 4.7 eV, has (+1/0) at 3.67 eV; (0/−3) at 3.75 eV. That puts (+1/0) 0.99 eV and (0/−3) 0.92 eV below HSE06's conduction-band bottom. Not all of that study's levels are settled.", "At a charge of +1, its nearest C (at first 1.21 Å away) moves about 0.25 Å inwards. At a charge of −3, its nearest C (at first 1.21 Å away) moves about 0.25 Å inwards.", "At a charge of +1, DD-RSH-CAM leaves a force of 1.3 eV/Å, net of any in the perfect cell, on an atom, so that state might gain up to some tenths of an eV by relaxing.", "Much of the conduction-band bottom lies on La, whose 4f levels r²SCAN misplaces, so the defect's levels are less sure than usual."]}, "run_times": {"this_property": ["Our DFT code, r²SCAN DFPT permittivity and Born charges with their ground state (10 atoms, 60 k-points, further k-points of its own for the field's response): 17 s on 16 vCPUs (AMD EPYC).", "Our DFT code, RPA@r²SCAN dielectric matrix at one q-point with its ground state (10 atoms, 4 k-points, 671 empty bands, 150 eV screening cutoff): 20 s on 16 vCPUs (Intel Xeon).", "Our DFT code, DD-RSH-CAM single point (10 atoms, 36 k-points): 46 s on 16 vCPUs (Intel Xeon).", "Our DFT code, DD-RSH-CAM's screened stand-in single point with band energies (10 atoms, 36 k-points, bands at 3 k-points): 41 s on 16 vCPUs (Intel Xeon).", "Our DFT code, r²SCAN single point (10 atoms, 60 k-points): 7 s on 4 vCPUs (Intel Xeon 6975P-C).", "Our DFT code, HSE06 single point with band energies (10 atoms, 36 k-points, bands at 3 k-points): 48 s on 16 vCPUs (Intel Xeon).", "Our DFT code, r²SCAN single point with band energies (10 atoms, 120 k-points, bands at 4 k-points): 4 s on 4 vCPUs (AMD EPYC).", "Our DFT code, r²SCAN DFPT Γ-point phonons, permittivity and Born charges with their ground state (10 atoms, 60 k-points, further k-points of its own for the field's response): 21 s on 16 vCPUs (AMD EPYC).", "pydefect, finite-size charge corrections, 20 runs: 2 to 3 s each on 4 vCPUs, summing to 49 s.", "Its runs, timed or not, include those on the perfect crystal, and the semilocal search for the defect's structures."]}}